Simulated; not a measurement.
{"material": "amorphous SiO₂/largely crystalline HfO₂ with an oxide layer of 75% Tc and 25% B", "family": "dipole layers between amorphous silica and largely crystalline hafnia", "design": {"dopant": "B", "codopant": "Tc", "share": 75}, "added_cations_1e14_per_cm2": {"B": 1.81, "Tc": 5.44}, "method": "Learned potentials made this structure. NEP89 quenched the two films, and PET-MAD relaxed them, and then, with every mass set to 25 u, melted the middle of the stack at 5000 K, held it at 3200 K for 4.5 ps, cooled it to 1400 K in 9 ps and then to 100 K, and relaxed it. r²SCAN at 500 eV (PAW, Γ point, dipole correction) then relaxed it for up to 12 steps, towards 0.12 eV/Å. Atoms tagged 0 stayed where the potentials put them, and those tagged 2 moved as one body. The undoped stacks' and crystalline oxides' values were calculated beforehand in the DFT code, with the same PAW files. A threshold shift is the vacuum step of a blank, which is the same stack with a layer of HfO₂, less this stack's. In trials with Tc alone, no chain of bonds joined the silica to the hafnia in 8 of 11 cells. The shift of such a cell is that of two separate faces with the oxide between them, and not of a bonded gate stack.", "check_against_measurements": "This method missed its check: for six elements, differences between mean shifts were 0.32 V off, where 0.25 was allowed and predicting no change gives 0.44. That supports a large change's direction, and not its size. The other quantities are unchecked. No measured shift was compared for B. No measured shift was compared for Tc.", "limits": "There is no silicon channel, gate metal or fixed charge, and the layer was put at the interface by hand. The potentials have no explicit long-range electrostatics. PET-MAD's energies favour large dipoles more than r²SCAN's do, so it probably exaggerates differences between layers. The slab's free faces can set its gap. The melt's height is fixed by an assumed volume for each oxide, which the added thickness mostly repeats.", "note": "This is one small glass. Its step scatters from glass to glass by 0.6 to 1.2 V, depending on the layer, so only the mean of many is a prediction. A state's shares are as the DFT code divides it among the atoms, and another division would give other shares.", "zero_of_the_shifts": "The blank only adds HfO₂ to HfO₂, which should shift nothing, yet its vacuum step lies 0.26 ± 0.05 V from that of the stack with no layer, for an unknown cause. So the zero of these shifts is unsure by about that much, and those from the blank were mostly more negative than the measured ones.", "r2SCAN": {"vacuum_step_hafnia_less_silica_eV": -2.691, "slab_gap_eV": 1.24, "highest_filled_state_shares": {"O": 0.97, "Si": 0.03, "Hf": 0.0, "B": 0.0, "Tc": 0.0}, "lowest_empty_state_shares": {"O": 0.5, "Si": 0.0, "Hf": 0.01, "B": 0.0, "Tc": 0.48}, "threshold_shift_V": 1.589, "largest_force_left_eV_per_angstrom": 0.997, "dopants": {"B": {"effective_coordination_number": 2.88, "oxygen_bond_angstrom": 1.376, "share_of_its_oxygens_on_Si": 0.0, "share_of_its_oxygens_on_Hf": 1.0}, "Tc": {"effective_coordination_number": 3.9, "oxygen_bond_angstrom": 1.719, "share_of_its_oxygens_on_Si": 0.0, "share_of_its_oxygens_on_Hf": 0.3}}, "Si_O_Si_bridges": 48, "oxygens_on_one_Si": 0, "O_O_bonds": 0}, "structure_from_the_learned_potentials": {"cell_angstrom": [10.5, 10.5, 31.0], "elements": "O Si O Si O O Si Si O Si O Si O O O O Si O O O O Si Si O O O Si O O O O O Si O O O O Si O O O O Si O O Si Si Si O O O Si O O Si O O O O O O Si Si O O O O O Si Si Si Si O O O O O Hf O Hf O Hf O O O O Hf O O O Hf O O O Hf Hf O O O O O Hf O O O Hf O O O O O Hf Hf Hf Hf Hf Hf O O Hf O O O O Hf Hf O Hf O O Hf O Hf O O O O Hf Hf Hf O O O O O B O O O O O O Tc O O O O Tc O O O B O O O O O O O Tc O Tc O O Tc Tc", "tags": "11000111100000111010100001100110101010001001010000001100100111111111110012121112111122121221121111122122122212211212212221221212222211112212121111111111111111111111111111111111", "positions_angstrom": [[2.798, 10.259, 12.525], [7.018, 2.26, 10.987], [5.775, 4.204, 5.302], [0.482, 7.724, 5.946], [7.397, 4.171, 7.312], [2.809, 3.779, 9.737], [5.58, 10.437, 10.474], [3.667, 8.927, 12.017], [6.98, 3.516, 11.98], [7.151, 4.893, 5.865], [1.87, 5.605, 8.181], [2.647, 4.184, 8.191], [4.549, 8.046, 6.204], [10.038, 4.964, 7.177], [7.064, 2.635, 9.405], [7.061, 5.302, 10.158], [6.281, 6.584, 9.592], [0.224, 9.252, 5.401], [7.471, 7.707, 9.531], [6.677, 8.81, 7.316], [5.669, 1.396, 11.153], [1.114, 0.074, 5.854], [10.056, 5.0, 5.546], [2.691, 8.866, 8.107], [0.391, 0.531, 7.222], [1.208, 4.779, 11.666], [2.614, 3.975, 11.345], [0.072, 7.45, 7.521], [1.223, 1.496, 5.073], [10.225, 5.793, 9.703], [0.444, 1.101, 11.912], [8.544, 4.627, 5.041], [2.988, 9.667, 9.464], [0.797, 4.043, 5.065], [3.8, 4.901, 11.95], [3.434, 2.932, 5.357], [6.968, 10.19, 9.683], [5.918, 7.465, 6.835], [4.088, 4.281, 7.456], [10.306, 6.548, 5.064], [3.893, 7.505, 12.775], [8.363, 1.619, 7.407], [0.286, 5.98, 8.202], [9.901, 3.302, 10.67], [2.669, 10.062, 5.907], [7.346, 5.066, 11.75], [9.507, 0.617, 8.029], [7.537, 9.067, 8.662], [5.611, 6.534, 8.127], [2.092, 7.518, 5.894], [8.942, 9.605, 8.134], [4.738, 3.371, 6.26], [8.312, 1.403, 11.478], [9.948, 1.068, 9.486], [7.131, 2.637, 7.797], [1.788, 3.089, 7.319], [8.95, 5.351, 11.976], [5.706, 2.26, 7.03], [6.842, 6.506, 5.898], [6.232, 5.904, 12.605], [4.482, 10.28, 9.296], [9.798, 1.705, 10.938], [4.705, 6.256, 12.082], [2.896, 8.552, 10.63], [5.022, 6.822, 10.57], [2.142, 0.442, 10.041], [5.183, 9.446, 11.684], [2.647, 2.425, 11.878], [2.041, 0.924, 11.619], [10.201, 4.844, 11.037], [1.808, 2.898, 5.682], [3.081, 8.616, 6.541], [0.495, 0.284, 20.183], [1.945, 8.961, 25.955], [4.148, 2.753, 20.742], [5.445, 8.959, 25.95], [1.904, 2.513, 21.955], [7.253, 1.022, 21.699], [0.699, 5.217, 20.069], [3.696, 2.562, 25.517], [6.355, 4.579, 19.077], [1.821, 9.203, 20.49], [6.977, 9.609, 20.964], [4.495, 1.895, 17.943], [3.698, 4.031, 24.126], [7.197, 4.03, 24.135], [0.23, 6.564, 21.646], [1.954, 6.518, 25.899], [3.769, 5.241, 20.352], [0.195, 4.034, 24.138], [7.195, 2.557, 25.521], [5.291, 3.134, 15.114], [5.433, 0.589, 22.369], [8.945, 6.517, 25.906], [2.203, 3.982, 20.602], [0.4, 6.38, 18.318], [7.32, 7.982, 17.111], [10.394, 8.034, 13.731], [1.97, 5.256, 22.288], [1.949, 3.71, 25.946], [7.199, 1.305, 23.935], [7.23, 7.79, 21.944], [3.704, 6.56, 23.94], [0.188, 1.308, 23.94], [5.371, 8.675, 15.123], [5.448, 5.149, 24.423], [0.193, 9.28, 24.141], [7.198, 6.558, 23.944], [2.233, 7.365, 14.925], [3.694, 9.279, 24.134], [8.943, 3.709, 25.954], [5.26, 8.744, 19.866], [7.059, 6.262, 18.224], [3.697, 7.811, 25.527], [3.654, 6.658, 21.842], [0.195, 7.813, 25.534], [8.945, 5.15, 24.43], [1.89, 10.466, 22.27], [5.446, 1.266, 25.887], [7.195, 7.81, 25.531], [3.694, 1.305, 23.935], [1.5, 2.505, 19.279], [7.197, 9.277, 24.136], [5.447, 6.515, 25.9], [0.218, 1.356, 21.849], [0.194, 2.562, 25.524], [7.3, 3.288, 21.644], [5.446, 10.393, 24.417], [0.197, 6.56, 23.949], [8.943, 8.961, 25.959], [1.944, 10.397, 24.423], [5.443, 3.708, 25.947], [5.587, 4.151, 20.742], [0.471, 7.783, 19.845], [0.006, 7.462, 16.583], [9.008, 4.995, 22.179], [1.944, 1.27, 25.891], [8.944, 10.397, 24.424], [3.584, 1.158, 21.802], [1.948, 5.15, 24.424], [5.064, 8.103, 21.862], [8.941, 1.267, 25.898], [3.332, 7.794, 19.898], [5.397, 5.425, 22.306], [6.682, 1.68, 19.779], [8.624, 3.771, 21.689], [1.826, 10.083, 18.259], [2.224, 3.629, 14.74], [8.954, 6.003, 18.46], [6.498, 5.34, 16.462], [7.729, 10.097, 15.251], [0.286, 5.406, 14.64], [6.016, 1.242, 18.187], [9.144, 7.718, 21.96], [1.868, 7.802, 21.991], [5.85, 9.999, 18.275], [1.499, 1.929, 16.757], [0.931, 1.075, 18.332], [3.717, 10.226, 20.372], [8.992, 0.274, 22.328], [0.729, 4.574, 17.154], [3.53, 7.13, 18.596], [3.873, 4.391, 17.111], [6.758, 7.194, 20.107], [9.804, 1.005, 17.966], [10.063, 2.893, 15.092], [7.024, 1.721, 16.953], [4.302, 5.66, 14.694], [9.531, 2.825, 21.285], [7.03, 8.571, 15.437], [2.46, 6.661, 17.995], [0.586, 7.083, 14.929], [4.864, 7.312, 18.301], [7.747, 7.5, 14.351], [0.969, 3.421, 15.829], [4.979, 4.622, 15.841]]}, "structure_after_r2SCAN": {"cell_angstrom": [10.5, 10.5, 31.0], "elements": "O Si O Si O O Si Si O Si O Si O O O O Si O O O O Si Si O O O Si O O O O O Si O O O O Si O O O O Si O O Si Si Si O O O Si O O Si O O O O O O Si Si O O O O O Si Si Si Si O O O O O Hf O Hf O Hf O O O O Hf O O O Hf O O O Hf Hf O O O O O Hf O O O Hf O O O O O Hf Hf Hf Hf Hf Hf O O Hf O O O O Hf Hf O Hf O O Hf O Hf O O O O Hf Hf Hf O O O O O B O O O O O O Tc O O O O Tc O O O B O O O O O O O Tc O Tc O O Tc Tc", "tags": "11000111100000111010100001100110101010001001010000001100100111111111110012121112111122121221121111122122122212211212212221221212222211112212121111111111111111111111111111111111", "positions_angstrom": [[2.795, 10.261, 12.536], [7.019, 2.261, 10.986], [5.775, 4.204, 5.302], [0.482, 7.724, 5.946], [7.397, 4.171, 7.312], [2.8, 3.778, 9.741], [5.586, 10.434, 10.478], [3.67, 8.933, 12.019], [6.969, 3.522, 11.981], [7.151, 4.893, 5.865], [1.87, 5.605, 8.181], [2.647, 4.184, 8.191], [4.549, 8.046, 6.204], [10.038, 4.964, 7.177], [7.068, 2.639, 9.409], [7.059, 5.306, 10.162], [6.286, 6.59, 9.586], [0.224, 9.252, 5.401], [7.477, 7.703, 9.526], [6.677, 8.81, 7.316], [5.676, 1.39, 11.161], [1.114, 0.074, 5.854], [10.056, 5.0, 5.546], [2.691, 8.866, 8.107], [0.391, 0.531, 7.222], [1.204, 4.777, 11.689], [2.613, 3.984, 11.34], [0.072, 7.45, 7.521], [1.223, 1.496, 5.073], [10.225, 5.791, 9.708], [0.447, 1.102, 11.915], [8.544, 4.627, 5.041], [2.988, 9.669, 9.461], [0.797, 4.043, 5.065], [3.8, 4.919, 11.944], [3.434, 2.932, 5.357], [6.972, 10.181, 9.694], [5.918, 7.465, 6.835], [4.088, 4.281, 7.456], [10.306, 6.548, 5.064], [3.899, 7.513, 12.805], [8.363, 1.619, 7.407], [0.286, 5.98, 8.202], [9.916, 3.297, 10.654], [2.669, 10.062, 5.907], [7.343, 5.067, 11.748], [9.507, 0.617, 8.029], [7.537, 9.067, 8.662], [5.611, 6.534, 8.127], [2.092, 7.518, 5.894], [8.942, 9.605, 8.134], [4.738, 3.371, 6.26], [8.32, 1.421, 11.494], [9.948, 1.051, 9.492], [7.131, 2.637, 7.797], [1.788, 3.089, 7.319], [8.954, 5.333, 11.985], [5.706, 2.26, 7.03], [6.842, 6.506, 5.898], [6.24, 5.921, 12.616], [4.487, 10.267, 9.307], [9.803, 1.704, 10.93], [4.712, 6.269, 12.073], [2.899, 8.556, 10.637], [5.033, 6.838, 10.574], [2.158, 0.45, 10.054], [5.183, 9.445, 11.693], [2.645, 2.442, 11.901], [2.049, 0.936, 11.624], [10.205, 4.837, 11.027], [1.808, 2.898, 5.682], [3.081, 8.616, 6.541], [0.164, -0.038, 20.681], [1.521, 8.614, 26.477], [3.776, 2.43, 21.302], [5.021, 8.612, 26.473], [1.466, 2.15, 22.409], [6.841, 0.683, 22.207], [0.28, 4.854, 20.594], [3.272, 2.214, 26.039], [5.985, 4.293, 19.581], [1.4, 8.888, 21.024], [6.549, 9.277, 21.47], [4.266, 1.816, 18.374], [3.274, 3.684, 24.648], [6.774, 3.683, 24.657], [-0.179, 6.234, 22.177], [1.53, 6.171, 26.421], [3.366, 4.931, 20.87], [-0.229, 3.687, 24.66], [6.771, 2.21, 26.043], [5.285, 2.94, 15.511], [5.019, 0.258, 22.878], [8.521, 6.17, 26.428], [1.821, 3.658, 21.133], [0.029, 6.017, 18.887], [7.105, 7.824, 17.839], [10.671, 8.041, 14.379], [1.564, 4.915, 22.808], [1.525, 3.362, 26.469], [6.775, 0.958, 24.457], [6.8, 7.45, 22.476], [3.28, 6.212, 24.463], [-0.236, 0.961, 24.462], [6.043, 8.777, 15.391], [5.024, 4.801, 24.945], [-0.231, 8.932, 24.663], [6.774, 6.21, 24.466], [2.287, 7.129, 15.729], [3.27, 8.932, 24.656], [8.519, 3.361, 26.477], [4.855, 8.447, 20.389], [6.675, 5.979, 18.731], [3.273, 7.463, 26.05], [3.244, 6.348, 22.372], [-0.229, 7.466, 26.056], [8.521, 4.802, 24.953], [1.48, 10.116, 22.817], [5.023, 0.918, 26.409], [6.772, 7.462, 26.053], [3.27, 0.957, 24.457], [1.223, 2.249, 19.663], [6.774, 8.93, 24.658], [5.023, 6.168, 26.422], [-0.214, 0.962, 22.338], [-0.23, 2.214, 26.047], [6.856, 2.954, 22.146], [5.022, 10.046, 24.94], [-0.226, 6.213, 24.471], [8.519, 8.613, 26.481], [1.52, 10.049, 24.946], [5.019, 3.36, 26.47], [5.181, 3.865, 21.236], [0.071, 7.434, 20.372], [-0.08, 7.224, 17.107], [8.584, 4.621, 22.7], [1.52, 0.922, 26.414], [8.52, 10.05, 24.946], [3.169, 0.822, 22.319], [1.524, 4.803, 24.947], [4.642, 7.792, 22.4], [8.518, 0.919, 26.42], [2.934, 7.471, 20.437], [4.994, 5.109, 22.825], [6.358, 1.304, 20.234], [8.19, 3.403, 22.202], [1.363, 9.985, 18.54], [1.821, 3.048, 15.051], [8.59, 5.686, 18.896], [6.116, 5.274, 16.902], [8.573, 9.598, 16.205], [0.33, 5.221, 15.085], [5.657, 0.928, 18.646], [8.718, 7.349, 22.495], [1.441, 7.474, 22.527], [5.24, 9.728, 18.761], [0.855, 1.771, 17.043], [0.546, 0.992, 18.593], [3.277, 9.905, 20.884], [8.559, -0.095, 22.849], [0.364, 4.313, 17.546], [3.159, 6.778, 19.157], [3.449, 4.249, 17.09], [6.352, 6.867, 20.642], [9.371, 0.881, 18.644], [9.563, 2.858, 15.367], [6.737, 1.188, 17.407], [4.277, 5.377, 14.714], [9.077, 2.435, 21.81], [7.469, 8.302, 16.158], [2.098, 6.256, 18.582], [0.648, 6.942, 15.536], [4.482, 7.0, 18.853], [8.193, 7.012, 15.324], [0.482, 3.506, 15.959], [4.765, 4.45, 16.04]]}, "run_times": ["melt and quench of 2 cells with the learned potential PET-MAD, 64 runs (176 atoms): 3,810 to 7,221 s each on 4 vCPUs (AMD EPYC).", "r²SCAN relaxation, 127 runs (176 atoms): 197 to 989 s each on 16 vCPUs (AMD EPYC, Intel Xeon).", "HSE06 single point, 3 runs (176 atoms): 1,290 to 1,454 s each on 16 vCPUs (AMD EPYC, Intel Xeon)."]}